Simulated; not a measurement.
{"film": "amorphous InGaZnO₄ (cooled at 270 K/ps)", "defect": "one added H", "method": "Plane-wave PAW DFT in VASP 6.6.1, with the potentials In_d, Ga_d_GW, Zn, O and H, at 450 eV, in a periodic amorphous cell of about 72 metal atoms, made self-consistent at the one k-point (¼, ¼, ¼). Each run begins with a rough one in PBEsol, which in a charged cell gives a BRMIX warning, as it starts from neutral atoms. Every run is a single point at a structure that r²SCAN relaxed in our DFT code, in a cell that a learned potential had quenched. A defect's structure is a minimum from a search about one site. It needn't be the lowest there, nor its charge the stable one. The cell has one defect for about 100 O, and a uniform background cancels any charge. Its O are matched to the perfect film's by the least movement, which also names any vacant site, and a distance from the defect is from the nearest of that site and its H. r²SCAN and LAK are meta-GGAs, and HSE06 is a screened hybrid. A shift is a core electron's binding energy, as XPS sees it, less its element's mean in the perfect cell. An initial-state shift has no hole, and is that of the depth of r²SCAN's 1s level, for the metals too. A shift with the hole comes from the cost in total energy of taking an electron from one atom's O 1s, In 3d, Ga 2p or Zn 2p shell and out of the cell, while the valence electrons relax, without spin, and the atoms and the other core electrons are held. That cost less the 1s level's depth is set against its mean over eight O, or two atoms of that metal, drawn at random from the perfect cell, and the difference is added to the initial-state shift. A defect's cell is aligned with the perfect one on the levels of the half of the atoms that lie furthest from the defect. The atoms described are any hydroxyl's O, the nearest metal to any H on metal and, where electrons are trapped, the nearby metal or pair of metals whose spheres gain most s electrons in r²SCAN. Beside an H, those must also match the metals that hold the electrons in our DFT code. If that leaves no O or no metal, the most changed one is added, which is that within 4 Å whose 1s level the defect moves most, up or down. In, Ga and Zn count as bonded to O within 2.65, 2.35 and 2.5 Å, and to H within 2.45, 2.2 and 2.25, and H to O within 1.3.", "film's_making": "The film is modelled by 8 cubic, periodic and stoichiometric cells of 168 atoms, with no surface and no hydrogen of their own. A learned potential cooled each from a melt, at 270 K/ps from 1,900 to 700 K, at no pressure. r²SCAN relaxed the cells to zero pressure, though a cube keeps a shear stress of about 1 GPa, and aged them: it put a vacancy (neutral, and +2) or a proton at each O, or a hydride beside each metal atom, relaxed, undid that and relaxed again, and kept any form that was over 0.04 eV lower with no O–O or metal–metal bond. A wider search can still find lower ones. A sputtered or ALD film isn't made so, and its structure may differ.", "known_errors": "An initial-state shift can have the wrong sign beside a defect: in our first 450 or so defects, r²SCAN's hole added 0.4 to 1.0 eV at a hydroxyl, and took 0.3 to 1.0 eV from a metal with trapped electrons, 0.2 ± 0.1 from a hydride's metal and 0.1 ± 0.2 from an O beside a vacancy. Beside a charged defect that was alone, with no free carriers, the shifts would be roughly 0.2 eV higher for each positive charge and lower for each negative one, which can be 100% of them, and that isn't added. The few drawn atoms leave the zero of the shifts with a hole unsure by about 0.04 eV, or 8% of a shift of 0.5 eV. In five defects' cells, a cutoff of 600 eV or four k-points moved r²SCAN's shifts by at most 0.01 eV, or 2% of their mean size. Between gases, such shifts were within about 5% of those of PySCF with all electrons, though each metal had only two or three gases. No larger cell was tried, and no second code has repeated a film.", "lab_check": "Against hydroxyls' measured O 1s shifts in eight crystalline hydroxides and oxyhydroxides, r²SCAN's were 14% (0.16 eV) off on average, mostly too small, which passes our bar of 25%. LAK's and HSE06's were 12% off. In amorphous InGaZnO₄, ZnGa₂O₄ and ZnAl₂O₄, seven separations of O 1s from a metal's line, less the same in that metal's own oxide, were 92% (0.23 eV) off in r²SCAN, which misses that bar, though the sources themselves scatter by 0.1 to 0.3 eV. The shifts of metal–metal bonds in GaSe and InSe had the right sign and were 33% too small, but are too few for a test. No shift at a vacancy or a hydride was checked.", "series": "XPS shifts: added H atoms in amorphous InGaZnO₄ (cooled at 270 K/ps)", "cell": {"name": "cell 6, site 136", "atoms_with_no_defect": "In24 Ga24 Zn24 O96", "side_Å": 12.91, "film's_density_g/cm³": 5.75}, "charge": "−1", "hydrogen_is": "a hydroxyl", "atoms_within_4_Å_of_the_defect_or_described_below,_by_their_numbers_in_this_cell,_xyz_in_Å": "H 168: 0.00 0.00 0.00; O 154: -0.28 0.53 0.76; O 117: -0.52 -1.12 -1.35; Ga 37: 0.85 -0.19 2.05; Ga 28: -1.65 0.48 -1.46; O 155: 2.27 -0.66 1.02; Ga 44: -1.48 -2.11 0.01; Zn 50: 2.63 0.43 -0.47; Ga 43: 1.03 -2.21 -1.33; O 125: -2.82 -0.51 -0.33; O 140: -0.51 1.81 -2.32; O 136: 0.28 -2.99 0.19; O 102: 2.46 -1.14 -1.82; O 163: -2.43 2.12 -0.64; O 86: 0.25 -1.66 2.94; O 107: 2.35 2.14 -1.21; Ga 47: 0.83 2.95 -1.76; O 137: 1.20 1.17 3.22; O 84: -2.18 -2.38 1.69; Zn 58: -1.53 3.35 0.62; O 131: -1.08 2.84 2.47; O 139: -2.27 0.10 -3.24; In 14: -2.04 0.96 3.26; O 161: 0.10 3.96 -0.40; Ga 40: -1.61 -1.64 3.27; Zn 65: -3.76 1.29 0.44", "about_this_form": ["Its H is bonded as at charge +1, and metals nearby trap the two further electrons. Except in Ga-rich films with no In, such forms nearly always lie over their site's form at +1 in HSE06, even with the Fermi level at the conduction edge.", "The film doesn't go back once this defect is undone, so its changes include a lasting rearrangement."], "atoms": [{"line": "O 1s of atom 154", "is": "a hydroxyl's O", "neighbours_(and_how_many_O_each_metal_has)": "Ga at 1.86 Å (4 O); H at 0.974 Å", "from_the_defect_Å": 0.97, "in_the_perfect_film": "Ga at 1.84 Å (4 O), Ga at 1.91 Å (6 O), Zn at 2.08 Å (4 O)", "moved_from_there_Å": 0.67, "initial-state_shift_in_r²SCAN_eV": 0.32, "of_which_the_change_from_the_perfect_film_eV": 0.89, "shift_with_the_hole_eV": {"r²SCAN": 1.0, "LAK": 1.18, "HSE06": 1.01}}, {"line": "In 3d of atom 14", "is": "a metal with a share of the trapped electrons", "neighbours": "O at 2.07, 2.09 and 2.26 Å; nearest metal Ga at 2.63 Å", "from_the_defect_Å": 3.97, "in_the_perfect_film": "O at 2.02, 2.03, 2.09, 2.22 and 2.32 Å; nearest metal Ga at 2.93 Å", "moved_from_there_Å": 0.3, "s_electrons_gained_in_r²SCAN": 0.17, "initial-state_shift_in_r²SCAN_eV": 0.34, "of_which_the_change_from_the_perfect_film_eV": 0.39, "shift_with_the_hole_eV": {"r²SCAN": 0.04, "LAK": 0.02, "HSE06": 0.02}}, {"line": "Ga 2p of atom 40", "is": "a metal with a share of the trapped electrons", "neighbours": "O at 1.83, 1.86 and 1.89 Å; nearest metal In at 2.63 Å", "from_the_defect_Å": 3.99, "in_the_perfect_film": "O at 1.82, 1.83, 1.89 and 1.89 Å; nearest metal In at 2.93 Å", "moved_from_there_Å": 0.56, "s_electrons_gained_in_r²SCAN": 0.06, "initial-state_shift_in_r²SCAN_eV": -0.01, "of_which_the_change_from_the_perfect_film_eV": 0.07, "shift_with_the_hole_eV": {"r²SCAN": -0.43, "LAK": -0.52, "HSE06": -0.45}}], "other_atoms_within_4_Å": {"columns": "the atom (and its neighbours), its distance from the defect in Å, its initial-state shift in r²SCAN, and the change in that from the perfect film, in eV", "rows": ["O 117 (Ga3) 1.82 0.53 0.65", "Ga 37 (4 O) 2.22 -0.25 0.02", "Ga 28 (5 O, was 6 O) 2.25 0.50 0.64", "O 155 (InGaZn) 2.58 -0.08 0.32", "Ga 44 (5 O) 2.58 0.34 0.17", "Zn 50 (4 O) 2.70 0.36 0.30", "Ga 43 (4 O) 2.78 0.61 0.30", "O 125 (InGa2Zn) 2.88 0.33 0.19", "O 140 (Ga2Zn2) 2.99 0.38 0.38", "O 136 (InGa2) 3.01 0.14 0.12", "O 102 (InGa2Zn) 3.26 0.59 0.02", "O 163 (GaZn3) 3.29 0.35 0.37", "O 86 (Ga3, was InGa2) 3.38 -0.20 -0.49", "O 107 (InGaZn) 3.40 0.20 0.26", "Ga 47 (4 O) 3.54 0.10 0.24", "O 137 (Ga2Zn) 3.63 0.12 0.36", "O 84 (InGa2) 3.64 -0.20 0.00", "Zn 58 (4 O) 3.74 -0.38 0.20", "O 131 (In2GaZn) 3.92 0.06 0.11", "O 139 (Ga2Zn2) 3.95 0.47 0.56", "O 161 (Ga2Zn) 3.98 0.08 0.07", "Zn 65 (4 O) 4.00 0.19 0.21"]}, "initial-state_shifts_in_r²SCAN_of_the_cell's_95_O_other_than_a_hydroxyl's": {"mean_change_from_the_perfect_film_of_the_14_within_4_Å_eV": 0.21, "greatest_eV": {"here": 0.93, "at_the_same_sites_in_the_perfect_film": 0.85}, "number_over_+0.8_eV": {"here": 1, "at_the_same_sites_in_the_perfect_film": 1}}, "rough_addition_to_the_shifts_beside_the_defect_if_it_were_alone,_with_no_background_or_free_carriers,_as_a_point_charge_in_the_film's_calculated_static_permittivity_eV": -0.22, "mean_seconds_for_one_hole_on_16_vCPUs,_with_the_last_two_starting_from_r²SCAN's_orbitals": {"the start in PBEsol": 276, "r²SCAN": 424, "LAK": 518, "HSE06": 2629}, "run_times": ["r²SCAN ground state, with core levels and field gradients, in VASP, 2 runs (168 to 169 atoms): 600 to 670 s each on 16 vCPUs (AMD EPYC, Intel Xeon).", "single points with a core hole in r²SCAN, then LAK, then HSE06, in VASP, 3 runs (169 atoms): 3,541 to 4,102 s each on 16 vCPUs (AMD EPYC, Intel Xeon).", "LAK ground state, with core levels and field gradients, in VASP (169 atoms): 969 s on 16 vCPUs (AMD EPYC).", "HSE06 ground state, with core levels and field gradients, in VASP (169 atoms): 3,181 s on 16 vCPUs (Intel Xeon)."]}